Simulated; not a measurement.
{"formula": "Pb4ZrTi3O12", "space_group": "I4mm", "property": "point defect", "of": {"defect": "Al on Ti's site", "site": ["Ti", "4b", 0, 0.5, 0.2744]}, "method": {"name": "HSE06 supercell at one k-point, with the atoms held where r²SCAN left them after a search in PBEsol, and corrected for its size", "program": "VASP 6.6.1, with our DFT code for the band gap and the permittivities, and pydefect 0.10.1 for the correction", "known_error": "Only two deep acceptors' levels were checked, which were 0.06 and 0.13 eV deeper than measured; it binds localised holes less deeply than our study in r²SCAN, by up to 2 eV in the widest gaps."}, "notes": ["Charges from +1 to −1 were calculated, in a supercell of 80 atoms whose images lie 11.1 Å apart. There, at one mean-value k-point, away from Γ, VASP relaxed nine defect structures with PBEsol, and then, with r²SCAN, the best at each charge that the defect held. A relaxation stops, often at its first step in the second functional, once it is predicted to gain under 4 meV more in the first or 8 meV in the second, and that gain is counted. One that runs out of steps may have up to 50 meV left. The size correction (after Kumagai and Oba) uses a static permittivity of 20 to 99 by axis. Of two sites it is on the one that is lowest at a charge of −1, by 0.07 eV in PBEsol. Its other charges were started only there, and on another site its levels may differ.", "This Al has no valence electron left to give once the defect's charge is −1, so at +1 the further holes are on the host's atoms, some of which may have formed a new bond. Only the nearest neighbours are listed, so longer bonds may be left out.", "In such a compound of Pb and Ti, HSE06's gap may be too wide as well as too narrow, and the levels' depths err with it.", "The remaining notes are on the crystal's structure and ground state.", "The gap in r²SCAN is typically 20 to 30% too narrow, by our tests."], "caution": "Some of these results are doubtful; see the notes after them.", "values": {"host_band_gap_eV": 3.33, "stable_charges": [1, -1], "further_charges_may_be_stable": true, "transition_levels": [{"charges": "+1/-1", "above_valence_band_eV": 0.2, "below_conduction_band_eV": 3.13}]}, "structure": {"cell": {"a": 7.869, "c": 8.669}, "sites": [["Pb", "8c", 0.241, 0.241, 0], ["Zr", "2a", 0, 0, 0.2853], ["Ti", "2a", 0, 0, 0.7703], ["Ti", "4b", 0, 0.5, 0.2744], ["O", "2a", 0, 0, 0.0594], ["O", "2a", 0, 0, 0.5675], ["O", "4b", 0, 0.5, 0.0734], ["O", "8d", 0.2482, 0, 0.8185], ["O", "8d", 0.2601, 0, 0.3261]], "relaxed_in": "r²SCAN", "starting_structure": "an ordered model of a disordered alloy, made by putting other elements into a structure from the Materials Project or the Crystallography Open Database and relaxing it with the learned potential PET-OMat"}, "ground_state": {"method": "r²SCAN", "program": "our DFT code", "energy_above_hull_meV_per_atom": 17, "magnetic_order": "none"}, "notes_on_the_results": {"notes": ["VASP then ran HSE06 on three of the defect's structures and on the perfect cell, with the atoms held. Those are the states that were stable in r²SCAN or might become so, and the hybrid hasn't tested any other charge. The valence-band top is the perfect cell's highest level, moved by r²SCAN's step from its k-point to the true top, and the gap of 3.3 eV is HSE06's by our DFT code. These values leave out spin–orbit coupling, which narrows the ground state's gap by 0.02 eV.", "As the Fermi level rises through the gap, the defect's charge goes from +1 to −1. (+1/−1) lies 0.20 eV above the valence-band top and 3.13 eV below the conduction-band bottom. It takes more than one electron at once (negative U), and there the charge 0 lies 0.12 eV higher.", "Counting from the valence-band top, the study from r²SCAN's energies, in the same gap, has (0/−1) at 0.27 eV. That study's energy at a charge of 0 isn't plain r²SCAN's, whose self-interaction tends to spread a carrier. The trapped hole's energy is taken from its orbital, as calculated in the same structure without that carrier.", "At a charge of −1, it has 5 O at 1.80 to 1.98 Å, where Ti had 5 O at 1.74 to 2.02 Å. At a charge of +1, it has 6 O at 1.78 to 1.99 Å, where Ti had 5 O at 1.74 to 2.02 Å, and lies 0.6 Å off the site, and one O atom has moved 1.2 Å off its site.", "At a charge of +1, HSE06 leaves a force of 0.8 eV/Å, net of any in the perfect cell, on an atom, so that state might gain up to some tenths of an eV by relaxing.", "No starting structure put a second hole into the first one's distortion, so a state with two may lie lower than any here, which would deepen its level or add one."]}, "run_times": {"this_property": ["Our DFT code, r²SCAN single point (20 atoms, 32 k-points): 10 s on 4 vCPUs (AMD EPYC).", "Our DFT code, HSE06 single point (20 atoms, 32 k-points): 41 s on 16 vCPUs (AMD EPYC).", "Our DFT code, r²SCAN single point with band energies (20 atoms, 4×4×4 k-mesh, bands at 4 k-points): 15 s on 4 vCPUs (AMD EPYC).", "Our DFT code, r²SCAN DFPT Γ-point phonons, permittivity and Born charges with their ground state (20 atoms, 75 k-points, 75-point k-mesh for the density and further k-points of its own for the field's response): 69 s on 16 vCPUs (AMD EPYC).", "Our DFT code, r²SCAN DFPT Γ-point phonons with their ground state (20 atoms, 6×6×6 k-mesh): 2.3 min on 16 vCPUs (AMD EPYC).", "pydefect, finite-size charge corrections, 18 runs: 2 to 5 s each on 4 vCPUs, summing to 52 s.", "Its runs, timed or not, include those on the perfect crystal, and the semilocal search for the defect's structures."]}}